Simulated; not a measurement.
{"formula": "Y2Mg3", "space_group": "P4/mmm", "property": "magnetic moments under pressure", "method": {"name": "r²SCAN, from cells of slightly less and more volume with the shape and atoms relaxed, at 0 K", "program": "dft", "known_error": "In our tests of r²SCAN on three strongly magnetic metals, the net moment's fall with pressure was within 12% of the measured one in two of them, but three times too small in YFe₂, and in 29 crystals whose d ln m/d ln V was 1 or more, another meta-GGA found no magnetic order in half, and typically differed by a factor of two in the rest."}, "caution": "The crystal's structure or ground state is in some doubt; see the notes after the results.", "values": {"log_moment_slope_with_log_volume": 0.06, "hydrostatic_bulk_modulus_GPa": 42.6}, "structure": {"cell": {"a": 3.75, "c": 18.975}, "sites": [["Y", "2g", 0, 0, 0.1958], ["Y", "2g", 0, 0, 0.3971], ["Mg", "1a", 0, 0, 0], ["Mg", "1d", 0.5, 0.5, 0.5], ["Mg", "2h", 0.5, 0.5, 0.089], ["Mg", "2h", 0.5, 0.5, 0.2963]], "relaxed_in": "r²SCAN", "starting_structure": "a calculated one from the Alexandria database"}, "ground_state": {"method": "r²SCAN", "program": "dft", "energy_above_hull_meV_per_atom": 20, "magnetic_order": "ferrimagnetic", "kind_of_order_is_decided_in_this_method": false}, "notes_on_the_results": {"notes": ["With 2% less and more volume (steps of 0.02 in ln V), and the shape and atoms relaxed, in the same magnetic order, the pressure changes by +0.88 and −0.82 GPa, which is a bulk modulus of 42.6 GPa. Each 1% of volume changes a by 0.35% and c by 0.30%.", "The integral of the spin density's size, which is 0.13 μB per atom, changes by +0.10% when squeezed and by +0.35% when stretched, so d ln m/d ln V is 0.06. The net moment changes by −0.018 and +0.018 μB per formula unit.", "The remaining notes are on the crystal's structure and ground state.", "The magnetic order is undecided, since a rougher run with opposed spins, which are slight within the atomic spheres, ended near or below parallel spins and wasn't followed up. DFT often gives a metal weak moments that the real one lacks, so this one's may not be real."]}, "run_times": {"this_property": ["r²SCAN relaxation in a fixed cell, 7 runs (10 atoms, 507 k-points, spin-polarised): from 24 s (1 step) to 66 s (3 steps) on 16 vCPUs (AMD EPYC), summing to 4.9 min."]}}